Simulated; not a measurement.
{"material": "amorphous SiO₂/largely crystalline HfO₂ with an oxide layer of 75% Ta and 25% Gd", "family": "dipole layers between amorphous silica and largely crystalline hafnia", "design": {"dopant": "Gd", "codopant": "Ta", "share": 75}, "added_cations_1e14_per_cm2": {"Gd": 1.81, "Ta": 5.44}, "method": "Learned potentials made this structure. NEP89 quenched the two films, and PET-MAD relaxed them, and then, with every mass set to 25 u, melted the middle of the stack at 5000 K, held it at 3200 K for 4.5 ps, cooled it to 1400 K in 9 ps and then to 100 K, and relaxed it. r²SCAN in VASP at 420 eV (PAW, Γ point, dipole correction) then relaxed it for up to 12 steps, towards 0.12 eV/Å. Atoms tagged 0 stayed where the potentials put them, and those tagged 2 moved as one body. A threshold shift is the vacuum step of a blank, which is the same stack with a layer of HfO₂, less this stack's. The learned potential is poor for open 4f shells, so it melted Y in place of Gd, and only the DFT relaxation tells the two apart. There Gd is trivalent, with its 4f electrons held in the core, so their levels are left out of the gap. Our DFT code has no PAW file of Eu, Gd or Yb with 4f in the core, so VASP calculated these cells. The undoped ones are our DFT code's.", "check_against_measurements": "This method missed its check: for six elements, differences between mean shifts were 0.32 V off, where 0.25 was allowed and predicting no change gives 0.44. That supports a large change's direction, and not its size. The other quantities are unchecked. Measured with Gd alone, in other stacks: about −0.35 V from a cap of unknown dose, though +0.11 V without the gate's silicon overlayer (Caraveo-Frescas et al., Applied Physics Letters, 2012).", "limits": "There is no silicon channel, gate metal or fixed charge, and the layer was put at the interface by hand. The potentials have no explicit long-range electrostatics. PET-MAD's energies favour large dipoles more than r²SCAN's do, so it probably exaggerates differences between layers. The slab's free faces can set its gap. The melt's height is fixed by an assumed volume for each oxide, which the added thickness mostly repeats.", "note": "This is one small glass. Its step scatters from glass to glass by 0.6 to 1.2 V, depending on the layer, so only the mean of many is a prediction. A state's shares are of its weight inside VASP's PAW spheres, and another division would give other shares.", "zero_of_the_shifts": "The blank only adds HfO₂ to HfO₂, which should shift nothing, yet its vacuum step lies 0.26 ± 0.05 V from that of the stack with no layer, for an unknown cause. So the zero of these shifts is unsure by about that much, and those from the blank were mostly more negative than the measured ones. This layer's mean shift is negative from the blank and positive from the stack with no layer, so the calculation doesn't show which way it moves a threshold.", "threshold_shift_of_all_cells_V": {"mean": -0.2, "standard_error": 0.069, "cells": 125, "mean_from_the_stack_with_no_layer": 0.067}, "r2SCAN": {"vacuum_step_hafnia_less_silica_eV": -1.242, "slab_gap_eV": 3.728, "highest_filled_state_shares": {"O": 0.94, "Si": 0.0, "Hf": 0.05, "Ta": 0.0, "Gd": 0.0}, "lowest_empty_state_shares": {"O": 0.19, "Si": 0.01, "Hf": 0.01, "Ta": 0.78, "Gd": 0.0}, "threshold_shift_V": -0.599, "largest_force_left_eV_per_angstrom": 0.186, "dopants": {"Gd": {"effective_coordination_number": 5.65, "oxygen_bond_angstrom": 2.313, "share_of_its_oxygens_on_Si": 0.08, "share_of_its_oxygens_on_Hf": 0.67}, "Ta": {"effective_coordination_number": 4.91, "oxygen_bond_angstrom": 1.939, "share_of_its_oxygens_on_Si": 0.4, "share_of_its_oxygens_on_Hf": 0.28}}, "Si_O_Si_bridges": 42, "oxygens_on_one_Si": 12, "O_O_bonds": 0}, "structure_from_the_learned_potentials": {"cell_angstrom": [10.5, 10.5, 30.0], "elements": "O Si O Si O O Si Si O Si O Si O O O O Si O O O O Si Si O O O Si O O O O O Si O O O O Si O O O O Si O O Si Si Si O O O Si O O Si O O O O O O Si Si O O O O O Si Si Si Si O Hf O O Hf O O O Hf Hf O O O Hf O Hf O Hf O O Hf O O O O Hf O O O O O Hf Hf O O Hf Hf O O Hf Hf O Hf O O Hf O O O O O O O O Hf O Hf O Hf O O O O O O Hf O O O Hf Hf Hf O O Ta O O O O O Ta O O Gd O Ta O O O Ta O O Ta O O O Gd Ta", "tags": "00111000011111000101011110011001010101110110101111110011011000000000001111222222211212111121222212111111212122222222212111122221112212121111211111111111111111111111111111", "positions_angstrom": [[10.264, 2.8, 5.596], [2.263, 7.018, 7.141], [4.28, 8.711, 13.184], [7.615, 0.509, 12.308], [3.959, 7.345, 10.914], [3.798, 2.827, 8.386], [10.419, 5.594, 7.636], [8.931, 3.667, 6.105], [3.517, 6.931, 6.138], [4.875, 8.368, 11.723], [2.736, 1.653, 10.327], [4.007, 2.567, 9.96], [9.159, 0.966, 12.24], [4.8, 9.726, 10.835], [2.628, 7.058, 8.721], [5.298, 7.05, 7.961], [6.586, 6.3, 8.554], [5.632, 5.731, 18.957], [7.691, 7.498, 8.619], [8.643, 6.646, 10.875], [1.378, 5.684, 6.957], [1.747, 1.287, 11.528], [2.573, 0.248, 16.462], [9.133, 2.456, 10.066], [0.901, 10.484, 11.17], [4.754, 1.205, 6.444], [3.985, 2.627, 6.781], [7.198, 0.056, 10.804], [2.709, 3.614, 13.213], [5.816, 10.239, 8.415], [1.142, 0.468, 6.226], [6.356, 7.708, 11.804], [9.658, 3.0, 8.666], [4.108, 5.62, 13.153], [2.437, 2.69, 6.233], [5.646, 8.959, 15.411], [10.167, 6.987, 8.413], [7.109, 6.309, 11.414], [5.363, 1.714, 10.114], [4.809, 0.628, 14.248], [7.506, 3.908, 5.319], [1.367, 8.044, 10.665], [5.803, 0.167, 9.992], [3.308, 9.922, 7.536], [8.858, 3.536, 12.471], [5.055, 7.336, 6.374], [0.616, 9.356, 10.078], [9.039, 7.494, 9.521], [6.392, 5.716, 10.056], [0.703, 2.511, 11.729], [9.546, 8.951, 9.983], [3.266, 4.715, 12.097], [1.452, 8.335, 6.633], [1.031, 9.946, 8.633], [2.516, 6.969, 10.339], [4.106, 3.821, 10.99], [5.306, 8.948, 6.151], [2.221, 5.566, 11.147], [6.986, 5.303, 12.679], [5.923, 6.235, 5.509], [10.247, 4.506, 8.818], [1.723, 9.815, 7.211], [6.281, 4.722, 6.08], [6.855, 5.044, 7.569], [4.933, 3.802, 6.152], [8.547, 2.899, 7.488], [9.44, 5.187, 6.415], [0.447, 2.175, 8.081], [0.943, 2.064, 6.512], [4.836, 10.209, 7.109], [4.398, 9.563, 14.545], [9.603, 2.401, 11.629], [7.683, 0.136, 20.985], [0.666, 9.413, 19.212], [0.611, 6.462, 24.618], [0.606, 8.903, 24.679], [9.36, 2.516, 24.257], [2.356, 6.511, 22.659], [4.106, 6.46, 24.616], [2.358, 1.263, 22.675], [2.356, 7.757, 24.248], [4.132, 4.158, 19.02], [0.538, 2.698, 20.661], [9.357, 9.236, 22.866], [7.579, 7.96, 20.753], [5.859, 2.515, 24.257], [2.254, 0.199, 19.453], [5.933, 1.643, 20.5], [8.358, 0.129, 16.037], [2.439, 6.889, 20.611], [5.854, 6.515, 22.658], [2.496, 5.674, 18.962], [0.61, 5.098, 23.141], [2.357, 3.981, 22.86], [7.608, 8.904, 24.681], [0.608, 3.66, 24.676], [7.725, 2.716, 20.635], [9.357, 7.759, 24.25], [5.955, 3.154, 18.907], [4.093, 8.037, 20.875], [8.055, 3.375, 15.109], [5.993, 0.251, 19.057], [4.168, 2.74, 20.602], [9.369, 6.909, 20.613], [4.108, 10.35, 23.157], [9.354, 8.258, 18.957], [9.36, 6.511, 22.662], [0.64, 4.309, 19.188], [7.609, 10.351, 23.16], [5.859, 3.986, 22.862], [7.609, 1.218, 24.634], [2.358, 2.513, 24.257], [0.608, 10.35, 23.158], [9.361, 3.981, 22.858], [7.611, 5.098, 23.139], [0.611, 1.216, 24.634], [4.106, 8.902, 24.678], [9.378, 1.523, 20.542], [4.109, 1.216, 24.633], [7.479, 9.836, 13.416], [4.105, 5.408, 20.964], [9.403, 5.583, 19.139], [9.289, 0.316, 18.829], [5.859, 9.24, 22.87], [7.611, 3.66, 24.672], [5.858, 1.267, 22.675], [5.857, 7.758, 24.248], [2.939, 9.629, 15.294], [7.569, 9.401, 19.286], [7.478, 5.606, 17.445], [4.107, 5.097, 23.14], [2.357, 9.236, 22.866], [7.519, 5.402, 20.919], [9.359, 1.262, 22.676], [0.704, 5.394, 20.956], [7.606, 6.463, 24.612], [0.644, 7.947, 20.709], [2.387, 1.759, 20.596], [5.752, 6.247, 15.493], [4.236, 0.24, 20.996], [4.107, 3.659, 24.673], [7.637, 4.301, 19.176], [4.1, 9.623, 19.269], [5.747, 6.876, 20.645], [5.782, 8.248, 19.013], [0.724, 5.343, 17.295], [3.615, 2.104, 14.091], [2.633, 1.036, 12.855], [2.424, 8.253, 18.953], [4.106, 7.259, 17.311], [6.791, 1.84, 12.798], [2.653, 6.191, 15.435], [5.988, 6.914, 17.342], [2.693, 1.747, 15.668], [3.774, 0.034, 17.498], [9.374, 6.828, 17.053], [8.765, 7.788, 15.111], [2.18, 6.712, 17.218], [7.382, 8.289, 17.203], [5.106, 3.449, 14.376], [1.039, 0.279, 17.051], [4.284, 5.205, 15.109], [2.32, 3.114, 18.933], [0.814, 7.964, 17.093], [7.589, 9.177, 15.202], [4.103, 4.449, 16.887], [9.413, 3.076, 18.585], [0.322, 0.036, 20.984], [9.673, 1.46, 16.991], [7.251, 3.552, 13.532]]}, "structure_after_r2SCAN": {"cell_angstrom": [10.5, 10.5, 30.0], "elements": "O Si O Si O O Si Si O Si O Si O O O O Si O O O O Si Si O O O Si O O O O O Si O O O O Si O O O O Si O O Si Si Si O O O Si O O Si O O O O O O Si Si O O O O O Si Si Si Si O Hf O O Hf O O O Hf Hf O O O Hf O Hf O Hf O O Hf O O O O Hf O O O O O Hf Hf O O Hf Hf O O Hf Hf O Hf O O Hf O O O O O O O O Hf O Hf O Hf O O O O O O Hf O O O Hf Hf Hf O O Ta O O O O O Ta O O Gd O Ta O O O Ta O O Ta O O O Gd Ta", "tags": "00111000011111000101011110011001010101110110101111110011011000000000001111222222211212111121222212111111212122222222212111122221112212121111211111111111111111111111111111", "positions_angstrom": [[10.264, 2.8, 5.596], [2.263, 7.018, 7.141], [4.374, 8.76, 13.178], [7.706, 0.653, 12.141], [3.963, 7.576, 10.836], [3.798, 2.827, 8.386], [10.419, 5.594, 7.636], [8.931, 3.667, 6.105], [3.517, 6.931, 6.138], [4.972, 8.439, 11.718], [2.828, 1.455, 10.198], [4.031, 2.484, 9.912], [9.271, 1.036, 12.231], [5.037, 9.853, 10.938], [2.628, 7.058, 8.721], [5.298, 7.05, 7.961], [6.586, 6.3, 8.554], [5.648, 6.301, 18.554], [7.691, 7.498, 8.619], [8.689, 6.643, 10.844], [1.378, 5.684, 6.957], [1.849, 1.266, 11.442], [2.561, 0.444, 16.221], [9.16, 2.539, 10.108], [0.952, 10.47, 11.203], [4.754, 1.205, 6.444], [3.985, 2.627, 6.781], [7.401, 0.243, 10.606], [2.887, 3.881, 13.289], [5.816, 10.239, 8.415], [1.142, 0.468, 6.226], [6.412, 7.701, 11.783], [9.658, 3.0, 8.666], [4.456, 5.695, 12.759], [2.437, 2.69, 6.233], [5.712, 9.125, 15.387], [10.167, 6.987, 8.413], [7.168, 6.32, 11.394], [5.457, 1.775, 10.048], [4.936, 0.748, 14.192], [7.506, 3.908, 5.319], [1.331, 8.043, 10.651], [5.931, 0.241, 9.946], [3.308, 9.922, 7.536], [9.125, 3.594, 12.591], [5.055, 7.336, 6.374], [0.609, 9.372, 10.082], [9.052, 7.514, 9.503], [6.412, 5.71, 10.064], [0.855, 2.539, 11.602], [9.54, 8.977, 9.979], [3.377, 4.786, 11.98], [1.452, 8.335, 6.633], [1.031, 9.946, 8.633], [2.549, 7.057, 10.324], [4.026, 3.707, 10.956], [5.306, 8.948, 6.151], [2.31, 5.638, 11.097], [7.175, 5.323, 12.674], [5.923, 6.235, 5.509], [10.247, 4.506, 8.818], [1.723, 9.815, 7.211], [6.281, 4.722, 6.08], [6.855, 5.044, 7.569], [4.933, 3.802, 6.152], [8.547, 2.899, 7.488], [9.44, 5.187, 6.415], [0.447, 2.175, 8.081], [0.943, 2.064, 6.512], [4.836, 10.209, 7.109], [4.449, 9.698, 14.479], [9.747, 2.472, 11.627], [7.751, 0.765, 20.587], [0.767, 10.097, 18.922], [0.669, 7.14, 24.202], [0.664, 9.582, 24.263], [9.418, 3.194, 23.84], [2.414, 7.189, 22.243], [4.164, 7.139, 24.2], [2.415, 1.942, 22.259], [2.414, 8.435, 23.832], [4.163, 4.751, 18.745], [0.556, 3.344, 20.296], [9.415, 9.914, 22.45], [7.659, 8.571, 20.271], [5.917, 3.194, 23.841], [2.379, 0.906, 19.026], [5.976, 2.248, 20.111], [8.554, 0.529, 15.592], [2.466, 7.531, 20.19], [5.912, 7.193, 22.242], [2.466, 6.243, 18.587], [0.668, 5.776, 22.725], [2.415, 4.66, 22.444], [7.666, 9.582, 24.265], [0.666, 4.338, 24.26], [7.737, 3.35, 20.28], [9.415, 8.438, 23.833], [5.981, 3.755, 18.551], [4.182, 8.626, 20.486], [8.249, 3.376, 15.171], [6.056, 0.824, 18.695], [4.218, 3.355, 20.264], [9.486, 7.553, 20.204], [4.166, 11.028, 22.741], [9.559, 8.875, 18.553], [9.418, 7.19, 22.246], [0.668, 4.864, 18.857], [7.667, 11.03, 22.743], [5.917, 4.664, 22.446], [7.667, 1.896, 24.218], [2.416, 3.191, 23.841], [0.666, 11.028, 22.742], [9.419, 4.66, 22.442], [7.669, 5.776, 22.722], [0.669, 1.894, 24.218], [4.164, 9.58, 24.261], [9.379, 2.178, 20.128], [4.167, 1.894, 24.217], [7.321, 9.98, 13.16], [4.152, 6.035, 20.56], [9.474, 6.166, 18.768], [9.268, 0.949, 18.434], [5.917, 9.918, 22.454], [7.669, 4.339, 24.256], [5.916, 1.946, 22.259], [5.915, 8.436, 23.832], [2.919, 9.828, 15.047], [7.646, 10.01, 18.858], [7.514, 6.171, 17.08], [4.165, 5.776, 22.724], [2.415, 9.914, 22.45], [7.541, 6.032, 20.511], [9.416, 1.94, 22.26], [0.746, 6.062, 20.568], [7.664, 7.141, 24.196], [0.699, 8.608, 20.426], [2.413, 2.393, 20.222], [5.802, 6.502, 15.164], [4.298, 0.873, 20.639], [4.165, 4.337, 24.257], [7.666, 4.899, 18.81], [4.148, 10.185, 18.982], [5.824, 7.476, 20.214], [5.808, 8.819, 18.554], [0.757, 5.524, 16.845], [3.782, 2.251, 13.991], [2.797, 1.217, 12.744], [2.445, 8.963, 18.708], [4.073, 7.596, 16.882], [6.939, 2.029, 12.64], [2.768, 6.377, 14.776], [6.004, 7.472, 16.92], [2.701, 1.962, 15.464], [3.877, 0.317, 17.113], [9.525, 7.311, 16.725], [8.874, 8.172, 14.743], [2.288, 6.777, 16.586], [7.577, 8.8, 16.92], [5.332, 3.562, 14.261], [1.04, 0.496, 16.826], [4.415, 5.38, 14.738], [2.369, 3.724, 18.618], [1.095, 8.135, 16.485], [7.7, 9.528, 14.983], [3.981, 4.878, 16.574], [9.406, 3.637, 18.281], [0.432, 0.758, 20.582], [9.696, 2.081, 16.532], [7.447, 3.625, 13.552]]}, "run_times": ["melt and quench of 2 cells with the learned potential PET-MAD, 64 runs (170 atoms): 2,797 to 6,468 s each on 4 vCPUs (AMD EPYC, Intel Xeon).", "r²SCAN relaxation in VASP, 127 runs (170 atoms): 1,144 to 11,300 s each on 16 vCPUs (AMD EPYC, Intel Xeon).", "HSE06 single point in VASP, 4 runs (170 atoms): 1,618 to 2,633 s each on 16 vCPUs (AMD EPYC)."]}